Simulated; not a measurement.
{"formula": "HgCdS2", "space_group": "Pmn2_1", "property": "point defect", "of": {"defect": "interstitial Cd"}, "method": {"name": "HSE06 supercell at one k-point, with the atoms held where r²SCAN+rVV10 left them after a search in PBEsol, and corrected for its size", "program": "VASP 6.6.1, with our DFT code for the band gap and the permittivities, and pydefect 0.10.1 for the correction", "known_error": "This sort of defect wasn't checked systematically, but donors' levels deeper than 0.1 eV were 0.3 eV from measured ones on average, and anion vacancies' 0.5 eV."}, "notes": ["Charges from +2 to 0 were calculated, in a supercell of 48 atoms whose images lie 9.9 Å apart. There, at one mean-value k-point, away from Γ, VASP relaxed eight defect structures with PBEsol, and then, with r²SCAN+rVV10, the best at each charge that the defect held. A relaxation stops, often at its first step in the second functional, once it is predicted to gain under 4 meV more in the first or 8 meV in the second, and that gain is counted. One that runs out of steps may have up to 50 meV left. The size correction (after Kumagai and Oba) uses a static permittivity of 12.4 to 14.1 by axis.", "Only its likeliest places were calculated, so a lower one may have been missed. Only the nearest neighbours are listed, so longer bonds may be left out.", "A shallow level's depth isn't the hybrid's own, since the model takes its mass and permittivity from the study in r²SCAN.", "The remaining notes are on the crystal's structure and ground state.", "Without spin–orbit coupling, a narrow gap in r²SCAN+rVV10 of a compound of Sb, Te, Hg or Tl can be too wide as well as too narrow."], "caution": "Some of these results are doubtful; see the notes after them.", "structure": {"cell": {"a": 4.162, "b": 7.18, "c": 6.78}, "sites": [["Hg", "2a", 0, 0.0849, 0], ["Cd", "2a", 0, 0.4174, 0.4981], ["S", "2a", 0, 0.0846, 0.6222], ["S", "2a", 0, 0.4207, 0.1242]], "relaxed_in": "r²SCAN+rVV10", "starting_structure": "a calculated one from the Alexandria database"}, "values": {"host_band_gap_eV": 1.24, "stable_charges": [2, 1, 0], "further_charges_may_be_stable": true, "transition_levels": [{"charges": "+2/+1", "above_valence_band_eV": 1.21, "below_conduction_band_eV": 0.03, "kind": "shallow donor"}, {"charges": "+1/0", "above_valence_band_eV": 1.24, "below_conduction_band_eV": 0.0, "kind": "shallow donor"}]}, "ground_state": {"method": "r²SCAN+rVV10", "program": "our DFT code", "energy_above_hull_meV_per_atom": 25, "magnetic_order": "none"}, "notes_on_the_results": {"notes": ["VASP then ran HSE06 on two of the defect's structures and on the perfect cell, with the atoms held. Those are the states that were stable in r²SCAN or might become so, and the hybrid hasn't tested any other charge. The valence-band top is the perfect cell's highest level, moved by r²SCAN's step from its k-point to the true top, and the gap of 1.2 eV is HSE06's by our DFT code. These values leave out spin–orbit coupling, which narrows the ground state's gap by 0.02 eV.", "As the Fermi level rises through the gap, the defect's charge goes from +2 to +1, then 0. (+2/+1) is shallow: no deeper state of its electron was found, and a hydrogen-like model with a calculated band mass of 0.11 free-electron masses binds it by roughly 0.032 eV. (+1/0) is shallow: no deeper state of its electron was found, and a hydrogen-like model with a calculated band mass of 0.11 free-electron masses binds it by under 0.01 eV. No negative state was found to be stable in the gap.", "Counting from the valence-band top, the study from r²SCAN+rVV10's energies, in the same gap, has (+2/+1) shallow, about 0.032 eV from the conduction-band bottom by a hydrogen-like model; (+1/0) shallow, under 0.01 eV from the conduction-band bottom by a hydrogen-like model.", "At a charge of +2, it has 5 S at 2.61 to 2.99 Å, 1 Hg at 2.98 Å and 2 Cd at 3.05 Å.", "No run was made at a negative charge, since the search stops where PBEsol shows no level of the defect's own for more electrons, so such a state isn't ruled out."]}, "run_times": {"this_property": ["Our DFT code, r²SCAN single point, 2 runs (8 atoms): 9 s (54 k-points) and 19 s (180 k-points) on 4 vCPUs (AMD EPYC).", "Our DFT code, r²SCAN single point with band energies (8 atoms, 128 k-points, bands at 142 k-points): 17 s on 16 vCPUs (AMD EPYC).", "Our DFT code, r²SCAN single point with band energies, 2 runs (8 atoms, bands at 4 k-points): 15 s (108 k-points) and 17 s (128 k-points) on 4 vCPUs (AMD EPYC).", "Our DFT code, HSE06 single point (8 atoms, 108 k-points): 58 s on 16 vCPUs (AMD EPYC).", "Our DFT code, r²SCAN DFPT Γ-point phonons, permittivity and Born charges with their ground state (8 atoms, 180 k-points, further k-points of its own for the field's response): 65 s on 16 vCPUs (AMD EPYC).", "pydefect, finite-size charge corrections, 9 runs: 2 to 3 s each on 4 vCPUs (AMD EPYC), summing to 19 s.", "Its runs, timed or not, include those on the perfect crystal, and the semilocal search for the defect's structures."]}}